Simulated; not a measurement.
{"formula": "C2H5CdN3O5S", "space_group": "P-1", "property": "orbital make-up of the electronic states", "method": {"name": "r²SCAN+rVV10, with Löwdin's projections of the states", "program": "our DFT code", "known_error": "In our tests on 61 crystals, our DFT code and VASP agreed within 0.05 eV on a centre and 1 point on a share nine times in ten, but another choice of orbitals often changes a share by 10 to 60% of itself, and typically moves a centre by 0.1 eV, or by 0.3 for an early metal's d and 0.7 for a metal's p."}, "notes": ["Our DFT code projects the states on free atoms' orbitals, made orthogonal by Löwdin's method, and our own script averages over energy, so counts and shares are approximate.", "A shell's centre is the mean energy of the middle 80% of its filled states, over all its element's atoms, and its marks are the means around their 10% and 90% points. Its count includes its share of the bonds, so a formally empty shell has one too.", "In our tests against measurement (in arXiv:1505.05245 and arXiv:2007.11150), r²SCAN put the d states of Zn and Cd 1.6 to 3.2 eV too high.", "Energies are from the valence-band top, and states are counted down to −12 eV, or −17 for Cd 4d. A shell may have gaps between its marks, so its centre is a mean and needn't be a level. Weight in a distant band can pull a mark far out, and the centre too.", "The shares of the highest filled and the lowest empty state are means over any states that are degenerate with them. Those within 0.3 eV can differ, since a flatter band nearby can outweigh that state.", "The rest of the states lies in shells that aren't named, such as most elements' outer s, or in no orbital, as between the atoms. Most metals' empty p shells aren't projected on, so their neighbours' counts and shares take in part of that weight.", "The remaining notes are on the crystal's structure and ground state.", "The gap in r²SCAN+rVV10 is typically 20 to 30% too narrow, by our tests."], "caution": "Some of these results are doubtful; see the notes after them.", "structure": {"cell": {"a": 5.517, "b": 7.774, "c": 9.347, "alpha": 77.82, "beta": 72.68, "gamma": 86.57}, "sites": [["Cd", "1a", 0, 0, 0], ["Cd", "1h", 0.5, 0.5, 0.5], ["C", "2i", 0.0034, 0.5663, 0.7706], ["C", "2i", 0.2958, 0.7301, 0.773], ["O", "2i", 0.2233, 0.2657, 0.5339], ["O", "2i", 0.2565, 0.9476, 0.1593], ["O", "2i", 0.2935, 0.6954, 0.3517], ["O", "2i", 0.3324, 0.137, 0.8034], ["O", "2i", 0.4615, 0.6811, 0.0841], ["N", "2i", 0.0889, 0.3419, 0.1208], ["N", "2i", 0.0951, 0.7629, 0.8824], ["N", "2i", 0.2468, 0.6084, 0.7011], ["H", "2i", 0.0379, 0.2763, 0.5642], ["H", "2i", 0.1065, 0.5262, 0.2558], ["H", "2i", 0.2704, 0.3395, 0.044], ["H", "2i", 0.2574, 0.1924, 0.6247], ["H", "2i", 0.4762, 0.7953, 0.7444], ["S", "2i", 0.4203, 0.7976, 0.1941]], "relaxed_in": "r²SCAN+rVV10", "starting_structure": "a measured one from the Crystallography Open Database"}, "values": {"filled_shells": {"Cd 4d": {"electrons_per_atom": 10.0, "centre_eV": -5.85, "lower_mark_eV": -6.8, "upper_mark_eV": -3.9}, "C 2p": {"electrons_per_atom": 2.5, "centre_eV": -5.1, "lower_mark_eV": -9.9, "upper_mark_eV": -0.9}, "O 2p": {"electrons_per_atom": 5.0, "centre_eV": -2.81, "lower_mark_eV": -6.9, "upper_mark_eV": -0.2}, "N 2p": {"electrons_per_atom": 3.6, "centre_eV": -4.7, "lower_mark_eV": -10.3, "upper_mark_eV": -1.1}, "H 1s": {"electrons_per_atom": 0.5, "centre_eV": -6.9, "lower_mark_eV": -10.3, "upper_mark_eV": -4.4}, "S 3p": {"electrons_per_atom": 1.2, "centre_eV": -5.8, "lower_mark_eV": -7.1, "upper_mark_eV": -3.3}}, "shares_within_0.3_eV_of_the_valence_band_top_percent": {"O 2p": 90, "N 2p": 4, "Cd 4d": 2, "C 2p": 1, "the rest": 2}, "shares_within_0.3_eV_of_the_conduction_band_bottom_percent": {"N 2p": 48, "C 2p": 43, "H 1s": 1, "O 2p": 1, "the rest": 8}, "shares_of_the_highest_filled_state_percent": {"O 2p": 89, "C 2p": 4, "Cd 4d": 3, "N 2p": 3, "the rest": 1}, "shares_of_the_lowest_empty_state_percent": {"N 2p": 48, "C 2p": 43, "H 1s": 1, "O 2p": 1, "the rest": 7}}, "ground_state": {"method": "r²SCAN+rVV10", "program": "our DFT code", "energy_above_hull_meV_per_atom": 146, "magnetic_order": "none"}, "notes_on_the_results": {"notes": ["What a shell has below the lowest energy that is counted, as in the 2s bands of N, O and F, is left out, so its count can be short. That limit may run through a band here, so the marks and centres of N 2p and H 1s may depend on it."]}, "run_times": {"this_property": ["Our DFT code, r²SCAN+rVV10 single point with density of states (34 atoms, 60 k-points, 616-point k-mesh for the density of states): 79 s on 16 vCPUs (AMD EPYC)."]}}